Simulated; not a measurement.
{"formula": "GdGa6", "space_group": "P4/nbm", "property": "vacancy", "of": {"defect": "Ga vacancy", "charge": 0}, "method": {"name": "r²SCAN supercell, relaxed in a fixed cell", "program": "dft", "known_error": "In 25 pure metals the vacancy's energy was 0.3 eV from the measured one on average and up to 1.1 eV off; no alloy or metallic compound was checked, and of magnetic compounds only two oxides, whose O vacancies were 0.3 and 0.9 eV too high."}, "notes": ["An element's sites are numbered in the order in which the structure lists them.", "The remaining notes are on the crystal's structure and ground state.", "r²SCAN can choose the wrong magnetic order in a metal."], "values": {"formation_energy_with_its_atom_put_in_its_element_eV": null, "element_as": null, "change_of_net_moment_muB": null}, "structure": {"origin_choice": 2, "cell": {"a": 5.948, "c": 7.541}, "sites": [["Gd", "2c", 0.75, 0.25, 0], ["Ga", "4g", 0.25, 0.25, 0.1612], ["Ga", "8m", 0.0591, 0.9409, 0.3488]], "relaxed_in": "r²SCAN", "starting_structure": "a calculated one from the Materials Project"}, "ground_state": {"method": "r²SCAN", "program": "dft", "energy_above_hull_meV_per_atom": 0, "magnetic_order": "antiferromagnetic"}, "notes_on_the_results": {"notes": ["Its energy isn't settled. Of the 26 atoms over 5.1 Å away, it moves 8 by more than the 0.5 Å that is allowed. The largest such move is Ga's 1.07 Å, so the supercell may be too small for it, or the crystal unstable. In a supercell of 56 atoms that repeats every 11.3 Å, the calculation gave 0.37 eV for the vacancy on Ga1, against α-Ga (space group Cmce). The vacancy is set against the supercell relaxed without it, which lies 0.07 eV under the undistorted crystal. A lone vacancy's energy in this crystal may be very different, so nothing here counts as a value. A learned potential (PET-OMat) gave DFT its first guess."]}, "run_times": {"this_property": ["The learned potential PET-OMat, relaxations of a supercell with a vacancy (55 atoms, 2 defect positions): 77 s on 16 vCPUs (AMD EPYC).", "r²SCAN relaxation in a fixed cell, 5 runs (16 k-points, spin-polarised): from 4.8 min (55 atoms, 10 steps) to 11 min (56 atoms, 10 steps) on 16 vCPUs (Intel Xeon), summing to 33 min.", "r²SCAN single point, 5 runs (spin-polarised): from 33 s (14 atoms, 500 k-points) to 15 min (55 atoms, 5×5×5 k-mesh) on 16 vCPUs (Intel Xeon), summing to 30 min.", "r²SCAN single point (14 atoms, 64 k-points, spin-polarised): 35 s on 4 vCPUs (Intel Xeon).", "Together these used 17 vCPU-hours.", "Its runs, timed or not, include those on the perfect crystal, but not any shared ones behind its element's energy."]}}